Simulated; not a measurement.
{"formula": "Mg3MnTe4", "space_group": "P-4m2", "property": "infrared spectrum", "method": {"name": "r²SCAN+rVV10, from the harmonic vibrations at Γ and the Born charges, with those charges from Berry phases, and with the electronic permittivity in PBEsol+U (U = 3.9 eV on Mn)", "program": "dft", "known_error": "In our tests of r²SCAN on 200 measured infrared and Raman lines of 41 crystals, half of the frequencies were within 1.6% and nine in ten within 7%, soft ones worst, but no intensity was compared with a measurement; none of those tests was on a magnet."}, "notes": ["By symmetry, the optical modes are 3A1, seen in Raman spectra alone; and 4B2 + 7E, seen in both Raman and infrared spectra.", "Only a few kinds of bond are examined in naming a mode's motion, so it may also stretch others.", "The lines are at their harmonic, transverse frequencies. Stability away from Γ wasn't calculated. Intensities are areas, averaged over directions and for a mole of the formula as it's written. A relative one has the largest as 100, and is null where symmetry forbids the line. Brackets give the direction of the field that is absorbed. Only the main shares of the kinetic energy are given.", "The values leave out spin–orbit coupling.", "The remaining notes are on the crystal's structure and ground state.", "Without a U, the gap in r²SCAN+rVV10 of a compound with moments on an open d shell can be several times too narrow.", "With spin–orbit coupling a gap in r²SCAN+rVV10 is usually too narrow, so it needn't be nearer the real one than the gap without.", "r²SCAN+rVV10 can choose the wrong magnetic order, or give one to a crystal that really has none."], "caution": "Some of these results are doubtful; see the notes after them.", "structure": {"cell": {"a": 4.525, "c": 12.804}, "sites": [["Mg", "1a", 0, 0, 0], ["Mg", "2f", 0.5, 0.5, 0.2535], ["Mn", "1d", 0, 0, 0.5], ["Te", "2g", 0, 0.5, 0.1268], ["Te", "2g", 0, 0.5, 0.6194]], "relaxed_in": "r²SCAN+rVV10", "starting_structure": "a calculated one from the Materials Project"}, "values": {"infrared_active_lines": 11, "strongest_line_cm-1": 241, "its_intensity_km_per_mol": 1020, "total_intensity_km_per_mol": 1847, "highest_polar_longitudinal_frequency_cm-1": 291, "lines": [{"frequency_cm-1": 42, "symmetry": "E (⊥ c)", "relative_intensity": 0, "raman_active": true, "kinetic_energy": "Te 76%, Mn 16%"}, {"frequency_cm-1": 45, "symmetry": "E (⊥ c)", "relative_intensity": 0, "raman_active": true, "kinetic_energy": "Te 83%, Mg 16%"}, {"frequency_cm-1": 54, "symmetry": "E (⊥ c)", "relative_intensity": 0, "raman_active": true, "kinetic_energy": "Te 80%"}, {"frequency_cm-1": 83, "symmetry": "B2 (∥ c)", "relative_intensity": 0, "raman_active": true, "kinetic_energy": "Te 84%"}, {"frequency_cm-1": 86, "symmetry": "A1", "relative_intensity": null, "raman_active": true, "kinetic_energy": "Te 91%"}, {"frequency_cm-1": 123, "symmetry": "A1", "relative_intensity": null, "raman_active": true, "kinetic_energy": "Te 100%"}, {"frequency_cm-1": 186, "symmetry": "E (⊥ c)", "relative_intensity": 16, "raman_active": true, "kinetic_energy": "Mn 68%, Te 32%", "motion": "stretches Mn–Te"}, {"frequency_cm-1": 193, "symmetry": "B2 (∥ c)", "relative_intensity": 12, "raman_active": true, "kinetic_energy": "Mn 77%, Te 21%", "motion": "stretches Mn–Te"}, {"frequency_cm-1": 234, "symmetry": "E (⊥ c)", "relative_intensity": 1, "raman_active": true, "kinetic_energy": "Mg 83%, Te 17%", "motion": "stretches Mg–Te"}, {"frequency_cm-1": 236, "symmetry": "E (⊥ c)", "relative_intensity": 0, "raman_active": true, "kinetic_energy": "Mg 84%, Te 16%", "motion": "stretches Mg–Te"}, {"frequency_cm-1": 241, "symmetry": "E (⊥ c)", "relative_intensity": 100, "raman_active": true, "kinetic_energy": "Mg 84%, Te 16%", "motion": "stretches Mg–Te"}, {"frequency_cm-1": 255, "symmetry": "B2 (∥ c)", "relative_intensity": 51, "raman_active": true, "kinetic_energy": "Mg 85%", "motion": "stretches Mg–Te"}, {"frequency_cm-1": 290, "symmetry": "A1", "relative_intensity": null, "raman_active": true, "kinetic_energy": "Mg 91%", "motion": "stretches Mg–Te"}, {"frequency_cm-1": 291, "symmetry": "B2 (∥ c)", "relative_intensity": 0, "raman_active": true, "kinetic_energy": "Mg 97%", "motion": "stretches Mg–Te"}]}, "ground_state": {"method": "r²SCAN+rVV10", "program": "dft", "energy_above_hull_meV_per_atom": 10, "magnetic_order": "antiferromagnetic"}, "notes_on_the_results": {"notes": ["Those differ slightly, which adds to the error of any difference between the runs, and can by itself fail a check.", "HSE06 gave no electronic permittivity. The response to a field didn't converge with the k-points of our usual mesh, and no finer one was run. So PBEsol stood in for HSE06, with a U of 3.9 eV on Mn. In our tests PBEsol+U's value was 8 to 34% above HSE06's in seven magnets, and 81% in one with a narrow gap, so it doesn't compare well with another crystal's in HSE06.", "The Born charges, as means over directions and each element's atoms, are 1.93 for Mg, 1.76 for Mn and −1.89 for Te."]}, "run_times": {"this_property": ["r²SCAN+rVV10 finite-difference Γ-point phonons with their ground state (16 atoms, 36 k-points, spin-polarised): 2.1 min on 16 vCPUs (AMD EPYC).", "r²SCAN+rVV10 single point with Berry-phase polarisation, 10 runs (16 atoms, 5×5×5 k-mesh, spin-polarised): 40 s to 7.8 min each on 4 vCPUs, summing to 28 min.", "r²SCAN+rVV10 single point with Berry-phase polarisation, 3 runs (16 atoms, 5×5×5 k-mesh, spin-polarised): 4 to 5 s each on one H100 GPU, summing to 14 s.", "r²SCAN+rVV10 single point with Berry-phase polarisation (16 atoms, 5×5×5 k-mesh, spin-polarised): 64 s on 16 vCPUs (AMD EPYC).", "HSE06 single point (16 atoms, 9 k-points, spin-polarised): 29 s on 16 vCPUs (AMD EPYC).", "HSE06 DFPT permittivity and Born charges with their ground state (16 atoms, 9 k-points, spin-polarised): 13 min on 32 vCPUs (AMD EPYC).", "PBEsol+U single point, 2 runs (16 atoms, spin-polarised): 18 s (25 k-points) and 67 s (64 k-points) on 4 vCPUs (AMD EPYC).", "PBEsol+U single point with band energies, 2 runs (16 atoms, 64 k-points, spin-polarised): 29 s (bands at 3 k-points) and 93 s (bands at 26 k-points) on 4 vCPUs (Intel Xeon).", "PBEsol+U DFPT permittivity and Born charges with their ground state (16 atoms, 9 k-points, spin-polarised): 3.4 min on 4 vCPUs (AMD EPYC 9R45).", "PBEsol+U DFPT permittivity and Born charges with their ground state (16 atoms, 36 k-points, further k-points of its own for the field's response, spin-polarised): 5.2 min on 4 vCPUs (Intel Xeon Platinum 8124M).", "Together these used 10 vCPU-hours and 14 s of an H100."]}}